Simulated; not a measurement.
{"property": "XPS core-level shifts at a defect", "host": "crystalline InGaZnO₄, with Ga and Zn ordered in rows", "formula": "InGaZnO4", "space_group": "P2/m", "defect": "F on a site of O next to Mg on a site of Zn", "symbol": "F_O–Mg_Zn(+1)", "charge": 1, "series": ["Core-level shifts of Mg in crystalline InGaZnO₄, with Ga and Zn ordered in rows", "Core-level shifts of F in crystalline InGaZnO₄, with Ga and Zn ordered in rows", "Core-level shifts of the host's atoms around a guest on a site of O next to Mg on a site of Zn in crystalline InGaZnO₄, with Ga and Zn ordered in rows"], "method": "Every value is calculated by DFT, and not measured, in the plane-wave PAW program VASP 6.6.1. The cell has 168 sites, on a lattice from r²SCAN in our DFT code, with one mean-value k-point, a cutoff of 410 eV, a finer grid for the density than usual and the PAW files F, Ga_d_GW, In_d, Mg_GW, O and Zn. The start is the lowest state of this charge in an earlier search of many sites, shapes and spins, in r²SCAN and HSE06. Its relaxation is in the meta-GGA r²SCAN, as a closed shell. That state's bonds, charges and core levels are used to choose at most three atoms, within 5.5 Å of the defect. On that structure, r²SCAN, the screened hybrid HSE06 and the GGA PBEsol give each one's binding energy as the difference of two total energies (ΔSCF), without and with a whole core hole. Its electron leaves the cell, the valence electrons relax, and the atoms and the other core electrons are held. The hole has no spin, and there is no spin–orbit coupling. Such an energy holds a constant of the PAW file, so only its shift is given, from a reference in the same supercell. Our own code aligns each cell with the perfect one by its far atoms' core levels, and takes out the potential of a charged defect's images, as Kumagai and Oba's point charges (Phys. Rev. B 89, 195205) in the crystal's calculated static permittivity. Bader charges are from critic2, with the smooth valence density summed in the whole density's basins, so they can differ from all-electron ones. The warm-ups start from neutral atoms' density, which in a charged cell draws a harmless warning from VASP's mixer (BRMIX).", "definitions": "A positive shift is to a higher binding energy. It's that between two peaks of one sample, with one Fermi level, in the limit of few defects. A defect that moves the Fermi level also moves all the peaks together, which isn't counted. A charged defect's own potential is counted, with no screening by free carriers or by a nearby defect of the other sign. The initial-state part is from the Kohn–Sham core level in the ground state, and the screening part is the rest, which is negative where the electrons screen the hole better than at the reference. The final state is the one that an SCF with a closed shell reached, and there are no satellites, widths or intensities. Few atoms lie beside a dilute defect, so a shift doesn't show that its peak could be seen. A small v is a vacancy.", "lab_check": "This method missed its lab check, whose mark was a mean miss of 25%. On 36 shifts of a host's atom with one or two known bonds changed, r²SCAN's mean miss was 0.63 eV, or 56% of the measured shifts' mean size (59% in HSE06 and 52% in PBEsol). Of the 34 that were measured at 0.3 eV or more, it gave 33 the right sign and 1 almost no shift, but it gave the smaller shift of Si–H in silicon the wrong sign. All are lines of O, C, Si, Ge or As, so no metal's line was checked, and none was measured at a lone defect in a bulk crystal. They are of the same bond at a surface, at an interface or in a film, where its strain, screening and charge differ. Our shift was too large in 13 of the 14 where our defect was charged (mostly O–H), and too small in 15 of the 22 where it was neutral. On 6 shifts between two forms of a guest, mostly in heavily doped or implanted samples, r²SCAN's mean miss was 2.55 eV (89%), with every sign right. Most of that miss is from two shifts in SiO₂ between forms of opposite charge, which it made about 2.5 times too large.", "known_error": "In our tests in r²SCAN, a cell about twice as large moved 35 shifts at 16 charged defects by a mean 0.02 eV (1.5% of their mean size) and at most 0.08, and 12 shifts at 6 neutral ones by a mean 0.04 eV (6%) and at most 0.15, at a deep defect in silicon. A cutoff of 600 eV with harder PAW files for the light elements moved 20 shifts by a mean 0.01 eV (0.7%). Like atoms' core levels in the perfect cells differ by up to 0.04 eV, and mostly by under 0.01, so a shift of under 0.1 eV means little. Searching 61 defects again, with three times the random moves, found a lower state at 7 of their 183 stable charges (4%).", "notes": ["In our test on one pair of gas molecules, the frozen core of this PAW file for Mg made the Mg 2p shift 13% larger than all-electron ΔSCF's in PySCF."], "lines": [{"line": "Mg 2p", "atom": "Mg1", "which": "the defect's own Mg", "neighbours_in_r²SCAN": "4 O at 1.94 to 2.10 Å and 1 F at 2.03 Å", "Bader_charge_in_r²SCAN_e": 1.68, "against": "the line of Mg_Zn(0) in the same crystal", "shift_eV": {"r²SCAN": 0.58, "HSE06": 0.6, "PBEsol": 0.56}, "agreement_between_methods": "The three methods agree on the sign. They span 0.04 eV, or 7% of their mean size.", "parts_in_r²SCAN_eV": {"initial_state": 0.53, "screening": 0.05}, "alignment_and_images_included_in_r²SCAN_eV": 0.26, "reference_sites_in_r²SCAN": [{"neighbours": "5 O at 1.97 to 2.21 Å", "Bader_charge_e": 1.67}]}, {"line": "F 1s", "atom": "F2", "which": "the defect's own F", "neighbours_in_r²SCAN": "1 Mg at 2.03 Å and 3 In at 2.34 to 2.36 Å", "Bader_charge_in_r²SCAN_e": -0.83, "against": "the line of F_O(+1) in the same crystal", "shift_eV": {"r²SCAN": 0.23, "HSE06": 0.21, "PBEsol": 0.21}, "agreement_between_methods": "The three methods agree on the sign. They span 0.02 eV, or 9% of their mean size.", "parts_in_r²SCAN_eV": {"initial_state": 0.01, "screening": 0.22}, "alignment_and_images_included_in_r²SCAN_eV": 0.01, "reference_sites_in_r²SCAN": [{"neighbours": "1 Zn at 2.15 Å, 3 In at 2.29 to 2.31 Å and 1 O at 2.78 Å", "Bader_charge_e": -0.81}]}, {"line": "O 1s", "atom": "O5", "which": "the O whose bonds the defect changes most, or one of several such, which is on or near a site of its own, 2.0 Å from the nearest part of the defect", "neighbours_in_r²SCAN": "2 Ga at 1.89 Å, 1 Mg at 1.95 Å and 1 Zn at 2.40 Å", "Bader_charge_in_r²SCAN_e": -1.37, "against": "the line of O on the same kind of site in the perfect crystal", "shift_eV": {"r²SCAN": 0.24, "HSE06": 0.24, "PBEsol": 0.2}, "shift_from_the_mean_line_of_all_its_sites_eV": {"r²SCAN": 0.51, "HSE06": 0.51, "PBEsol": 0.46}, "agreement_between_methods": "The three methods agree on the sign. They span 0.04 eV, or 18% of their mean size.", "parts_in_r²SCAN_eV": {"initial_state": 0.05, "screening": 0.19}, "alignment_and_images_included_in_r²SCAN_eV": 0.26, "reference_sites_in_r²SCAN": [{"share": 0.25, "neighbours": "2 Ga at 1.88 to 2.15 Å and 2 Zn at 1.97 to 1.98 Å", "Bader_charge_e": -1.3, "shift_from_the_mean_eV": 0.07}, {"is_this_atom's": true, "share": 0.25, "neighbours": "2 Ga at 1.89 to 1.90 Å and 2 Zn at 1.99 to 2.34 Å", "Bader_charge_e": -1.3, "shift_from_the_mean_eV": 0.27}, {"share": 0.25, "neighbours": "1 Zn at 1.98 Å and 3 In at 2.15 to 2.17 Å", "Bader_charge_e": -1.28, "shift_from_the_mean_eV": -0.24}, {"share": 0.25, "neighbours": "1 Ga at 1.94 Å and 3 In at 2.21 to 2.23 Å", "Bader_charge_e": -1.3, "shift_from_the_mean_eV": -0.1}]}], "structure_in_r²SCAN": {"shape": "One Mg lies on a 5-fold site of Zn, with 4 O at 1.94 to 2.10 Å and 1 F at 2.03 Å. One F lies on a 4-fold site of O, with 1 Mg at 2.03 Å, 3 In at 2.34 to 2.36 Å and 6 O at 2.83 to 2.93 Å. Those two atoms are 2.03 Å apart. The site of O that holds F is of kind 3 of 4, which has 1 Zn at 1.98 Å and 3 In at 2.15 to 2.17 Å in the perfect crystal.", "largest_force_eV_per_Å": 0.03, "triplet_above_the_closed_shell_at_this_structure_and_k_point_eV": 2.59, "nearest_and_most_shifted_atoms": {"columns": "atom, x, y and z (Å from the defect's middle), Bader charge (e), and initial-state shift (eV; F 1s, Ga 2p, In 3d, Mg 2p, O 1s and Zn 2p) from its own site in the perfect crystal, or for one of the defect's own atoms from its reference", "rows": ["Mg1 0.011 0.005 1.013 +1.68 +0.53", "F2 -0.011 -0.005 -1.013 -0.83 +0.01", "O3 1.712 -0.910 1.177 -1.38 -0.01", "O4 0.075 1.937 1.176 -1.38 -0.01", "O5 -1.681 -0.973 1.059 -1.37 +0.05", "O6 0.086 0.049 3.113 -1.35 +0.41", "In7 -1.726 -0.998 -2.256 +1.95 +0.63", "In8 1.740 -0.990 -2.231 +1.95 +0.63", "In9 0.013 2.008 -2.238 +1.94 +0.62", "O10 1.629 0.942 -3.112 -1.27 +0.62", "O11 -1.598 0.925 -3.243 -1.29 +0.55", "O12 0.001 -1.847 -3.242 -1.29 +0.56", "Ga13 0.056 1.945 3.381 +1.92 +0.32", "Ga14 1.712 -0.924 3.389 +1.92 +0.32", "Zn15 -1.636 -0.945 3.461 +1.32 +0.33", "O16 -3.280 -0.023 -1.075 -1.30 +0.34", "O17 1.646 -2.840 -1.165 -1.27 +0.36"]}, "references": {"F_O(+1)": "One F lies on a 4-fold site of O, with 1 Zn at 2.15 Å, 3 In at 2.29 to 2.31 Å and 1 O at 2.78 Å. The site of O that holds F is of kind 3 of 4, which has 1 Zn at 1.98 Å and 3 In at 2.15 to 2.17 Å in the perfect crystal.", "Mg_Zn(0)": "One Mg lies on a 5-fold site of Zn, with 5 O at 1.97 to 2.21 Å."}, "primitive_cell_Å": ["6.6346 0.0248 0.0275", "-1.6479 2.8543 0.0000", "1.6985 0.9806 8.6074"], "supercell_matrix": [[-2, -3, 1], [0, 3, -1], [-1, -3, -1]], "nearest_image_Å": 13.2}, "run_times": ["r²SCAN relaxation in VASP, with core levels and a triplet's single point, 3 runs (168 atoms): 2,142 to 3,416 s each on 16 vCPUs (AMD EPYC).", "r²SCAN relaxation of the perfect cell in VASP, with core levels (168 atoms): 1,183 s on 16 vCPUs (AMD EPYC).", "r²SCAN single point in VASP, and its Bader charges in critic2, 4 runs (168 atoms): 510 to 1,056 s each on 16 vCPUs (AMD EPYC, Intel Xeon).", "r²SCAN single points without a core hole and with each, in VASP, from a semilocal warm-up, 4 runs (168 atoms): 1,199 to 3,283 s each on 16 vCPUs (AMD EPYC, Intel Xeon).", "HSE06 single point without a core hole, in VASP, from a semilocal warm-up, 4 runs (168 atoms): 2,584 to 3,777 s each on 16 vCPUs (AMD EPYC, Intel Xeon).", "HSE06 single point with a core hole, in VASP, from a semilocal warm-up, 9 runs (168 atoms): 2,316 to 3,974 s each on 16 vCPUs (AMD EPYC, Intel Xeon).", "PBEsol single points without a core hole and with each, in VASP, from a semilocal warm-up, 4 runs (168 atoms): 424 to 3,202 s each on 16 vCPUs (AMD EPYC).", "PBEsol single point without a core hole, in VASP, from a semilocal warm-up (168 atoms): 293 s on 16 vCPUs (AMD EPYC)."]}